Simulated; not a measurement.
{"formula": "Na2Sn(OH)6", "space_group": "R-3", "property": "electric field gradients and quadrupole couplings", "method": {"name": "r²SCAN+rVV10", "program": "dft", "known_error": "In our tests on 74 crystals, 83 quadrupole couplings of various elements lay typically 10% from the measured ones, and within 25% four times in five, though small ones can be far off."}, "notes": ["The gradients are for atoms at rest. Vzz is the tensor's principal value of largest size. A coupling is the size of eQVzz/h, for the isotope's tabulated quadrupole moment Q (Stone, IAEA, INDC(NDS)-0833, 2021).", "Spin–orbit coupling is left out, which can move the gradients at and beside Sn. In our tests it moved some heavy elements' by next to nothing, and Bi's in Bi₂Se₃ by over half.", "Our tests had no ²H. Where water or a CH₃, NH₃ or NH₄ group turns, a measured coupling is an average, and can be far smaller.", "The remaining notes are on the crystal's structure and ground state.", "A real form can lie above another if it is made at high pressure or temperature. DFT can also misrank two forms, as r²SCAN puts rutile above anatase, and hcp Co above bcc.", "The gap in r²SCAN+rVV10 is typically 20 to 30% too narrow, by our tests."], "structure": {"cell": {"a": 5.875, "c": 13.922}, "sites": [["Na", "6c", 0, 0, 0.333], ["Sn", "3a", 0, 0, 0], ["O", "18f", 0.0017, 0.296, 0.0813], ["H", "18f", 0.039, 0.2787, 0.1476]], "relaxed_in": "r²SCAN+rVV10", "starting_structure": "a measured one from the Crystallography Open Database"}, "values": {"sites": {"Na": {"Vzz_1e21_V_per_m2": 0.51, "asymmetry": 0.0, "Vzz_axis": "along c", "isotope": "23Na", "quadrupole_coupling_size_MHz": 1.27, "highest_NQR_line_MHz": 0.636}, "Sn": {"Vzz_1e21_V_per_m2": -0.75, "asymmetry": 0.0}, "O": {"Vzz_1e21_V_per_m2": 11.9, "asymmetry": 0.79, "isotope": "17O", "quadrupole_coupling_size_MHz": 7.37, "highest_NQR_line_MHz": 2.02}, "H": {"Vzz_1e21_V_per_m2": 4.26, "asymmetry": 0.07, "isotope": "2H", "quadrupole_coupling_size_MHz": 0.294, "highest_NQR_line_MHz": 0.225}}}, "ground_state": {"method": "r²SCAN+rVV10", "program": "dft", "energy_above_hull_meV_per_atom": 8, "magnetic_order": "none"}, "notes_on_the_results": {"notes": ["The remaining notes are on the crystal's structure and ground state.", "The crystal lies 8 meV per atom above another structure of this formula, one from OQMD in space group P-3."]}, "run_times": {"this_property": ["r²SCAN+rVV10 single point with electric field gradients (15 atoms, 7×7×7 k-mesh): 6 s on 16 vCPUs (AMD EPYC)."]}}